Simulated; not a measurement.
{"material": "amorphous Si₆₅N₃₅ at 2.403 g/cm³", "family": "covalent amorphous films", "design": {"base": "Si", "second": "N", "second_percent": 35, "third": null, "third_percent": 0, "fourth": null, "fourth_percent": 0, "packing": 90}, "nominal_atomic_percent": {"N": 35.0, "Si": 65.0}, "method": "One cell of this glass, which learned potentials quenched from the melt and DFT then relaxed. One cell's values scatter about the glass's. Springs hindered gas molecules from forming while it was hot, and where there is Si they also hinder any O from bonding to C or H. The density is an input. So fast a quench leaves far more dangling bonds than a real film has, and the composition may really crystallise or unmix. VASP then calculated the cells in r²SCAN+rVV10 at one k-point, without spin. A learned potential proposes how the ions follow a strain or a field, and directions in which it slides are pinned. That can leave one cell's modulus a fifth too high. The moduli are Voigt's averages, an upper bound. Neighbours are counted within 0.4 Å of the sum of their covalent radii but not across four-membered rings, and their means are over the atoms other than hydrogen. The mean bond length averages each kind of bond's median, and leaves out bonds to hydrogen. The formation energy is from the elements' crystals and molecules, with no correction. The electrons' responses are plain r²SCAN's. The spectrum is of independent electrons on a finer mesh, with the empty bands raised by HSE06's shift. The index is at 633 nm, from ε∞ in a finite field, with that spectrum's dispersion.", "check_against_measurements": {"summary": "Against measurements on deposited films, at their measured densities, this method's mean error, and its root-mean-square error in a change, were: Young's modulus 15% high and 31% (9 cases, and 4 with no value); index 31% high and 76% (10 cases, and 7 with no value); dielectric constant κ 4% low and 23% (13 cases, and 1 with no value). Over amorphous materials of all sorts, they were 1% high and 2% for 50 bond lengths, and 1% high and 13% for 53 coordination numbers. The index did no better than predicting no change. No formation energy or thermal conductivity was compared.", "properties": {"Young's modulus": {"bar": "missed, with an error in a change of 31%, against a bar of 22% and 143% for predicting no change", "least_change_taken_as_resolved": "37%"}, "dielectric constant κ": {"bar": "missed, with an error in a change of 23%, against a bar of 15% and 40% for predicting no change", "least_change_taken_as_resolved": "27%"}, "mean bond length": {"bar": "missed, with an error in a change of 2.7% among films, against a bar of 2% and 22% for predicting no change", "least_change_taken_as_resolved": "4%"}, "mean coordination number": {"bar": "missed, with an error in a change of 13% (15% among films), against a bar of 10% and 69% for predicting no change", "least_change_taken_as_resolved": "17%"}}, "failed": {"refractive index": "an error in a change of 76%, against a bar of 3.5% and 18% for predicting no change"}}, "atoms_in_the_cell": {"N": 36, "Si": 66}, "density_g_per_cm3": 2.403, "youngs_modulus_gpa": 150.075, "mean_coordination": 3.647, "mean_bond_length_angstrom": 2.031, "formation_energy_ev_per_atom": -0.475, "pressure_gpa": -5.402, "static_dielectric_constant": 12.24, "refractive_index": 2.795, "bulk_modulus_gpa": 86.019, "shear_modulus_gpa": 62.054, "electronic_dielectric_constant": 8.941, "hse06_gap_between_levels_at_gamma_ev": 0.649, "failures": [], "structure_from_the_learned_potential": {"cubic_cell_side_angstrom": 11.767, "positions_angstrom": {"N": [[9.609, 5.978, 2.349], [8.108, 6.435, 4.627], [3.693, 9.762, 4.324], [3.898, 8.179, 2.145], [8.592, 8.793, 0.887], [6.932, 11.176, 11.498], [10.321, 8.734, 10.417], [8.281, 2.754, 6.57], [5.12, 10.706, 1.941], [0.105, 3.604, 2.948], [3.279, 0.574, 3.387], [6.147, 3.695, 0.345], [7.831, 10.933, 2.648], [2.031, 0.332, 0.946], [5.491, 9.817, 9.141], [11.603, 6.497, 4.014], [5.737, 0.005, 4.512], [7.938, 1.637, 4.176], [0.512, 0.808, 3.392], [7.394, 6.187, 0.745], [5.969, 8.671, 0.087], [0.782, 9.95, 11.578], [6.67, 7.958, 2.77], [5.098, 5.527, 2.35], [9.641, 1.835, 2.133], [10.471, 10.8, 1.565], [9.698, 4.156, 4.512], [0.834, 4.288, 5.46], [10.584, 1.765, 4.859], [4.263, 1.761, 11.447], [7.617, 4.042, 2.642], [11.237, 8.139, 1.478], [6.716, 1.402, 1.607], [3.601, 9.87, 11.438], [1.49, 10.008, 2.547], [9.44, 8.641, 3.453]], "Si": [[6.684, 9.695, 10.539], [4.499, 11.103, 3.547], [1.954, 5.506, 6.047], [1.299, 7.311, 4.725], [7.144, 7.882, 1.091], [0.225, 3.367, 8.287], [5.397, 0.641, 6.14], [1.488, 8.873, 6.545], [2.754, 1.845, 0.561], [9.949, 0.64, 0.863], [0.145, 9.739, 1.393], [11.052, 2.038, 3.173], [3.886, 2.632, 6.41], [5.343, 2.991, 8.271], [8.742, 0.469, 8.708], [9.998, 4.863, 8.752], [8.219, 4.293, 7.308], [11.416, 4.691, 4.268], [2.17, 3.899, 9.573], [3.799, 9.789, 9.678], [5.529, 10.236, 7.307], [2.643, 8.821, 3.243], [5.078, 6.908, 5.526], [4.034, 4.782, 5.393], [2.208, 10.929, 11.457], [3.844, 2.07, 9.761], [9.985, 7.99, 0.192], [1.753, 5.889, 8.396], [7.341, 3.197, 10.853], [5.345, 2.292, 0.936], [1.331, 2.759, 6.264], [6.511, 4.895, 1.508], [7.404, 6.236, 6.234], [0.42, 11.399, 8.678], [10.879, 1.477, 9.114], [1.809, 11.758, 2.63], [3.811, 4.535, 3.118], [6.776, 4.693, 9.085], [9.117, 9.856, 2.195], [7.15, 1.66, 7.361], [1.26, 3.449, 11.656], [2.616, 0.047, 9.311], [9.145, 5.881, 0.646], [9.554, 4.025, 11.022], [8.669, 5.148, 3.552], [11.668, 10.67, 6.567], [8.831, 8.864, 9.407], [7.886, 8.081, 4.082], [9.357, 10.201, 7.467], [3.714, 2.208, 2.71], [9.114, 2.558, 5.111], [0.248, 0.863, 5.181], [3.845, 9.069, 5.953], [0.128, 9.443, 10.055], [10.539, 7.334, 2.893], [1.886, 8.215, 8.824], [7.629, 9.853, 5.888], [7.471, 11.684, 4.25], [11.066, 2.207, 11.314], [6.626, 11.421, 1.451], [4.595, 9.315, 0.968], [1.653, 3.854, 2.162], [8.337, 6.726, 8.479], [8.054, 0.686, 10.987], [7.952, 2.268, 2.574], [5.119, 7.184, 3.053]]}}, "structure_relaxed_by_dft": {"cubic_cell_side_angstrom": 11.767, "positions_angstrom": {"N": [[9.629, 5.98, 2.355], [8.126, 6.446, 4.638], [3.675, 9.767, 4.332], [3.91, 8.179, 2.162], [8.605, 8.798, 0.871], [6.907, 11.199, 11.497], [10.313, 8.758, 10.425], [8.26, 2.736, 6.572], [5.123, 10.689, 1.949], [0.139, 3.589, 2.97], [3.277, 0.549, 3.375], [6.132, 3.696, 0.375], [7.832, 10.94, 2.64], [2.03, 0.336, 0.941], [5.471, 9.809, 9.128], [11.627, 6.505, 4.014], [5.736, 11.765, 4.505], [7.931, 1.641, 4.179], [0.512, 0.806, 3.396], [7.424, 6.188, 0.752], [5.979, 8.675, 0.084], [0.784, 9.954, 11.568], [6.7, 7.961, 2.764], [5.133, 5.543, 2.355], [9.625, 1.828, 2.134], [10.469, 10.808, 1.55], [9.716, 4.15, 4.517], [0.867, 4.304, 5.468], [10.567, 1.755, 4.845], [4.237, 1.78, 11.446], [7.64, 4.054, 2.646], [11.244, 8.141, 1.466], [6.674, 1.408, 1.647], [3.612, 9.882, 11.437], [1.494, 10.002, 2.528], [9.45, 8.651, 3.432]], "Si": [[6.667, 9.712, 10.534], [4.499, 11.092, 3.547], [2.005, 5.528, 6.06], [1.311, 7.32, 4.734], [7.162, 7.883, 1.078], [0.2, 3.456, 8.287], [5.384, 0.635, 6.134], [1.496, 8.848, 6.571], [2.73, 1.863, 0.574], [9.954, 0.655, 0.852], [0.142, 9.746, 1.377], [11.045, 2.04, 3.165], [3.873, 2.623, 6.408], [5.337, 2.921, 8.269], [8.746, 0.472, 8.705], [9.958, 4.852, 8.776], [8.221, 4.277, 7.332], [11.443, 4.685, 4.278], [2.155, 3.908, 9.542], [3.758, 9.75, 9.655], [5.529, 10.207, 7.31], [2.636, 8.821, 3.244], [5.079, 6.889, 5.51], [4.062, 4.765, 5.378], [2.208, 10.932, 11.456], [3.801, 2.07, 9.756], [9.992, 7.983, 0.187], [1.786, 5.9, 8.374], [7.323, 3.211, 10.857], [5.313, 2.292, 0.94], [1.324, 2.768, 6.285], [6.537, 4.905, 1.518], [7.402, 6.217, 6.246], [0.406, 11.425, 8.681], [10.864, 1.526, 9.089], [1.797, 11.75, 2.623], [3.853, 4.544, 3.104], [6.741, 4.654, 9.056], [9.118, 9.866, 2.174], [7.149, 1.62, 7.346], [1.268, 3.498, 11.656], [2.617, 0.03, 9.286], [9.17, 5.859, 0.656], [9.53, 3.991, 11.035], [8.691, 5.153, 3.564], [11.68, 10.66, 6.566], [8.819, 8.863, 9.42], [7.906, 8.094, 4.078], [9.373, 10.215, 7.469], [3.63, 2.192, 2.743], [9.11, 2.56, 5.121], [0.226, 0.864, 5.183], [3.846, 9.043, 5.954], [0.137, 9.434, 10.04], [10.557, 7.342, 2.891], [1.913, 8.201, 8.845], [7.631, 9.874, 5.886], [7.475, 11.694, 4.246], [11.098, 2.212, 11.295], [6.615, 11.426, 1.455], [4.599, 9.308, 0.963], [1.688, 3.829, 2.169], [8.273, 6.699, 8.545], [8.023, 0.714, 10.974], [7.945, 2.279, 2.577], [5.15, 7.198, 3.06]]}}, "run_times": ["melt and quenches on learned NEPs in LAMMPS, and an anneal on PET-MAD-S 1.6, 6 runs (97 to 102 atoms): 2,569 to 2,883 s each on 4 vCPUs (AMD EPYC).", "r²SCAN+rVV10 relaxation in VASP, 6 runs (97 to 102 atoms): 398 to 651 s each on 16 vCPUs (AMD EPYC, Intel Xeon).", "r²SCAN response to a field in VASP, 3 runs (97 to 102 atoms): 1,447 to 2,563 s each on 16 vCPUs (AMD EPYC).", "r²SCAN response to a field in VASP (again, by damped steps, as the Born charges had missed their sum rule), 2 runs (97 to 102 atoms): 5,334 to 6,887 s each on 16 vCPUs (AMD EPYC, Intel Xeon).", "r²SCAN+rVV10 force constants in VASP, 3 runs (97 to 102 atoms): 457 to 1,042 s each on 16 vCPUs (AMD EPYC, Intel Xeon).", "r²SCAN+rVV10 elastic constants in VASP, 6 runs (97 to 102 atoms): 678 to 1,372 s each on 16 vCPUs (AMD EPYC, Intel Xeon).", "HSE06 levels in VASP, 4 runs (97 to 102 atoms): 99 to 596 s each on 16 vCPUs (AMD EPYC, Intel Xeon).", "r²SCAN optical spectrum in VASP, 4 runs (97 to 102 atoms): 419 to 721 s each on 16 vCPUs (AMD EPYC).", "r²SCAN response to a field in VASP, with no result: 114 s on 16 vCPUs (AMD EPYC)."]}